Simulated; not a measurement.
{"formula": "CrMn6Ga3", "space_group": "P2_1/m", "property": "relaxed structure and formation energy", "method": {"name": "r²SCAN", "program": "dft", "known_error": "On magnetic metals in our tests, it missed measured formation enthalpies by 0.08 eV per atom and volumes by 2% on average. Its competing phases and elements may have used any of our builds. Put on one zero, their energies agreed within 0.13 meV per atom in nine of ten, but about one magnetic run in fifty ended in another state."}, "notes": ["A learned potential took the relaxation's first steps, and DFT finished it. No distortion of lower symmetry was looked for, except any that an order of spins or orbitals brings, so the crystal may be unstable against one.", "The hull is built from a list of measured and predicted phases of these elements, in the same method. Most of those were relaxed by a learned potential and then loosely by DFT, which in a few left the potential's cell as it was.", "In our tests the cohesive energies of 22 transition metals missed by 0.4 eV per atom on average, and a compound carries its elements' errors in proportion.", "The states at the Fermi level are averaged over about 0.1 eV.", "A label such as Mn1 counts that element's sites, in the structure's order.", "Our list of phases has no other structure of this formula, so none was compared.", "r²SCAN puts the magnetic metals Cr, Fe and Co too low in energy beside many of their compounds, so one that has been made can seem unstable, most of all where that element is among its competing phases. In our tests, the formation energies of CoSb, Co₂P, Zr₂Co, HfCo₂, FeGe, FeSi and Cr₃Si lay about 0.1 to 0.2 eV per atom above measured ones, but those of Pt's alloys with Cr or Fe (CrPt₃, FePt, FePt₃ and Fe₃Pt) lay about as far below.", "r²SCAN can give a metal moments that are too large, or that the real one lacks, and can choose the wrong order.", "r²SCAN's large moments on Mn made several metals' volumes over 5% too large in our tests."], "structure": {"cell": {"a": 7.276, "b": 4.458, "c": 9.689, "beta": 112.61}, "sites": [["Cr", "2e", 0.0414, 0.25, 0.4176], ["Mn", "2e", 0.1361, 0.25, 0.7173], ["Mn", "2e", 0.3339, 0.25, 0.3233], ["Mn", "2e", 0.5384, 0.25, 0.9242], ["Mn", "2e", 0.7451, 0.25, 0.5224], ["Mn", "2e", 0.8392, 0.25, 0.8259], ["Mn", "2e", 0.9351, 0.25, 0.1261], ["Ga", "2e", 0.23, 0.25, 0.0236], ["Ga", "2e", 0.442, 0.25, 0.6233], ["Ga", "2e", 0.6427, 0.25, 0.2264]], "relaxed_in": "r²SCAN", "before_relaxation": {"source": "a calculated one from the Alexandria database", "space_group": "P2_1/m", "cell": {"a": 6.977, "b": 4.248, "c": 9.031, "beta": 110.1}, "sites": [["Cr", "2e", 0.0515, 0.25, 0.4048], ["Mn", "2e", 0.1338, 0.25, 0.7049], ["Mn", "2e", 0.3295, 0.25, 0.316], ["Mn", "2e", 0.5403, 0.25, 0.9203], ["Mn", "2e", 0.7543, 0.25, 0.5173], ["Mn", "2e", 0.8434, 0.25, 0.8096], ["Mn", "2e", 0.9429, 0.25, 0.1225], ["Ga", "2e", 0.2267, 0.25, 0.0144], ["Ga", "2e", 0.4523, 0.25, 0.618], ["Ga", "2e", 0.6455, 0.25, 0.2186]]}}, "values": {"formation_energy_eV_per_atom": -0.141, "energy_above_hull_meV_per_atom": 36, "cohesive_energy_eV_per_atom": 3.28, "band_gap_eV": 0.0, "states_at_fermi_level_per_eV_per_atom": 0.49, "unenhanced_sommerfeld_coefficient_mJ_per_K2_per_mol_of_atoms": 1.15, "density_g_per_cm3": 6.76, "volume_Å3_per_atom": 14.51, "magnetic_order": "ferrimagnetic", "kind_of_order_is_decided_in_this_method": true, "net_moment_μB_per_formula_unit": 11.2, "dimensions_of_bonding": 3, "is_polar": false, "nearest_neighbours_Å": {"Cr–Mn": 2.62, "Mn–Ga": 2.66, "Mn–Mn": 2.69}, "neighbours": {"Cr": "8 Mn at 2.62 to 2.71 Å, 2 Ga at 2.78 and 2.83 Å and 2 Cr at 2.94 Å [anticuboctahedron]", "Mn1 and Mn4": "3 Cr at 2.65 to 2.71 Å, 4 Ga at 2.67 to 2.78 Å and 5 Mn at 2.74 to 2.87 Å [anticuboctahedron]", "Mn2": "1 Cr at 2.62 Å, 6 Mn at 2.69 to 2.87 Å and 5 Ga (2 at 2.69, 2 at 2.70 and 1 at 2.75 Å) [anticuboctahedron]", "Mn3": "5 Mn (1 at 2.70, 1 at 2.80 and 3 at 2.84 Å) and 7 Ga at 2.71 to 2.76 Å [anticuboctahedron]", "Mn5": "8 Mn at 2.69 to 2.75 Å and 4 Ga (1 at 2.75, 1 at 2.80 and 2 at 2.81 Å) [anticuboctahedron]", "Mn6": "1 Cr at 2.63 Å, 4 Ga (1 at 2.66, 2 at 2.68 and 1 at 2.69 Å) and 7 Mn at 2.70 to 2.85 Å [anticuboctahedron]", "Ga1": "11 Mn at 2.68 to 2.81 Å and 1 Ga at 2.89 Å [anticuboctahedron]", "Ga2": "9 Mn at 2.69 to 2.80 Å, 1 Cr at 2.83 Å and 2 Ga at 2.86 Å [anticuboctahedron]", "Ga3": "8 Mn at 2.66 to 2.75 Å, 1 Cr at 2.78 Å and 3 Ga (2 at 2.86 and 1 at 2.89 Å) [anticuboctahedron]"}, "lowest_mixture_of_other_formulas": [{"formula": "Mn3Ga", "space_group": "I4/mmm", "share_of_atoms": 0.4, "formation_energy_eV_per_atom": -0.172, "structure_is_from": "the Materials Project"}, {"formula": "Mn2CrGa", "space_group": "Fm-3m", "share_of_atoms": 0.4, "formation_energy_eV_per_atom": -0.153, "structure_is_by_analogy": true}, {"formula": "MnGa", "space_group": "P4/mmm", "share_of_atoms": 0.2, "formation_energy_eV_per_atom": -0.236, "structure_is_from": "the Materials Project"}], "energy_above_that_mixture_meV_per_atom": 36}, "notes_on_the_results": {"notes": ["The formation energy is relative to antiferromagnetic bcc Cr, antiferromagnetic δ-Mn (lower in r²SCAN than its usual form) and α-Ga."]}, "run_times": {"relaxation_and_ground_state": ["The learned potential PET-OMat, first guess at the structure, which DFT may not use (20 atoms): 10 s on 4 vCPUs (AMD EPYC).", "r²SCAN single point (20 atoms, 36 k-points, spin-polarised): 4.0 min on 4 vCPUs (Intel Xeon).", "r²SCAN single point (20 atoms, 192 k-points, spin-polarised, light settings): 6.7 min on 32 vCPUs (Intel Xeon).", "r²SCAN single point, 2 runs (20 atoms, spin-polarised, light settings): 84 s (144 k-points) and 1.8 min (168 k-points) on 16 vCPUs (Intel Xeon).", "r²SCAN relaxation, 15 runs (spin-polarised): from 40 s (20 atoms, 140 k-points, 2 steps) to 4.0 min (40 atoms, 72 k-points, 9 steps) on 16 vCPUs, summing to 26 min.", "r²SCAN single point, 78 runs (spin-polarised): from 10 s (20 atoms, 144 k-points, light settings) to 2.1 min (20 atoms, 168 k-points, light settings) on 16 vCPUs, summing to 55 min.", "r²SCAN single point, with its SCF unconverged (20 atoms, 192 k-points, spin-polarised, light settings): 3.1 min on 16 vCPUs (AMD EPYC).", "r²SCAN single point with band energies (20 atoms, 320 k-points, bands at 234 k-points, spin-polarised): 65 s on 16 vCPUs (AMD EPYC).", "Together these used 28 vCPU-hours."]}}